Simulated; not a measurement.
{"formula": "Ca3AgO4", "space_group": "Pm-3m", "property": "plasma frequency and Fermi velocity", "method": {"name": "r²SCAN", "program": "The DFT code and BoltzTraP2 26.3.1", "known_error": "In our tests on 28 metals, its plasma frequencies missed the measured ones by 13% in the median and were mostly too high, most of all in the magnets Fe and FeSn, at 1.7 and 2.6 times the measured."}, "notes": ["BoltzTraP2 interpolated the bands from 85 irreducible k-points. The sums over the Fermi surface are at 300 K, without spin–orbit coupling. The plasma frequency is Drude's, unscreened. All electrons are taken to have one mean free path λ, which isn't calculated. Correlations that make electrons heavier are left out."], "caution": "The crystal's structure or ground state is in some doubt; see the notes after the results.", "structure": {"cell": {"a": 4.745}, "sites": [["Ag", "1a", 0, 0, 0], ["Ca", "3c", 0, 0.5, 0.5], ["O", "1b", 0.5, 0.5, 0.5], ["O", "3d", 0.5, 0, 0]], "relaxed_in": "r²SCAN", "starting_structure": "a calculated one from the Open Quantum Materials Database"}, "values": {"plasma_frequency_eV": 3.28, "rms_fermi_velocity_1e5_m_per_s": 5.81, "resistivity_times_mean_free_path_1e-16_ohm_m2": 26.7}, "ground_state": {"method": "r²SCAN", "program": "dft", "energy_above_hull_meV_per_atom": 8, "magnetic_order": "none"}, "notes_on_the_results": {"notes": ["On their own k-mesh, these sums have 0.16 states per eV and atom at the Fermi level.", "The remaining notes are on the crystal's structure and ground state.", "By the formula's charges, there are holes on its Ag or its anions, which r²SCAN may spread too far. So the real crystal may have moments or a gap, as most other salts with such holes do in our calculations."]}, "run_times": {"this_property": ["r²SCAN single point with band energies, 2 runs (8 atoms, 500 k-points): 12 s (bands at 40 k-points) and 16 s (bands at 85 k-points) on 4 vCPUs (AMD EPYC).", "r²SCAN single point with band energies (8 atoms, 500 k-points, bands at 320 k-points): 11 s on 16 vCPUs (AMD EPYC).", "BoltzTraP2, band interpolation and Boltzmann transport, 2 runs (8 atoms, 2 bands): 4 s (40 irreducible k-points) and 4 s (85 irreducible k-points) on 4 vCPUs (Intel Xeon).", "Together these used 5.3 vCPU-minutes."]}}